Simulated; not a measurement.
{"material": "amorphous SiO₂/largely crystalline HfO₂ with an oxide layer of 75% Nb and 25% Zr", "family": "dipole layers between amorphous silica and largely crystalline hafnia", "design": {"dopant": "Nb", "codopant": "Zr", "share": 25}, "added_cations_1e14_per_cm2": {"Nb": 5.44, "Zr": 1.81}, "method": "Learned potentials made this structure. NEP89 quenched the two films, and PET-MAD relaxed them, and then, with every mass set to 25 u, melted the middle of the stack at 5000 K, held it at 3200 K for 4.5 ps, cooled it to 1400 K in 9 ps and then to 100 K, and relaxed it. r²SCAN at 500 eV (PAW, Γ point, dipole correction) then relaxed it for up to 12 steps, towards 0.12 eV/Å. Atoms tagged 0 stayed where the potentials put them, and those tagged 2 moved as one body. The undoped stacks' and crystalline oxides' values were calculated beforehand in the DFT code, with the same PAW files. A threshold shift is the vacuum step of a blank, which is the same stack with a layer of HfO₂, less this stack's.", "check_against_measurements": "This method missed its check: for six elements, differences between mean shifts were 0.32 V off, where 0.25 was allowed and predicting no change gives 0.44. That supports a large change's direction, and not its size. The other quantities are unchecked. No measured shift was compared for Nb. No measured shift was compared for Zr.", "limits": "There is no silicon channel, gate metal or fixed charge, and the layer was put at the interface by hand. The potentials have no explicit long-range electrostatics. PET-MAD's energies favour large dipoles more than r²SCAN's do, so it probably exaggerates differences between layers. The slab's free faces can set its gap. The melt's height is fixed by an assumed volume for each oxide, which the added thickness mostly repeats.", "note": "This is one small glass. Its step scatters from glass to glass by 0.6 to 1.2 V, depending on the layer, so only the mean of many is a prediction. A state's shares are as the DFT code divides it among the atoms, and another division would give other shares.", "zero_of_the_shifts": "The blank only adds HfO₂ to HfO₂, which should shift nothing, yet its vacuum step lies 0.26 ± 0.05 V from that of the stack with no layer, for an unknown cause. So the zero of these shifts is unsure by about that much, and those from the blank were mostly more negative than the measured ones. This layer's mean shift is negative from the blank and positive from the stack with no layer, so the calculation doesn't show which way it moves a threshold.", "threshold_shift_of_all_cells_V": {"mean": -0.156, "standard_error": 0.06, "cells": 126, "mean_from_the_stack_with_no_layer": 0.112}, "r2SCAN": {"vacuum_step_hafnia_less_silica_eV": -0.725, "slab_gap_eV": 2.943, "highest_filled_state_shares": {"O": 0.95, "Si": 0.0, "Hf": 0.05, "Zr": 0.0, "Nb": 0.0}, "lowest_empty_state_shares": {"O": 0.33, "Si": 0.01, "Hf": 0.05, "Zr": 0.01, "Nb": 0.61}, "threshold_shift_V": -0.302, "largest_force_left_eV_per_angstrom": 0.688, "dopants": {"Nb": {"effective_coordination_number": 4.51, "oxygen_bond_angstrom": 1.909, "share_of_its_oxygens_on_Si": 0.26, "share_of_its_oxygens_on_Hf": 0.59}, "Zr": {"effective_coordination_number": 4.31, "oxygen_bond_angstrom": 2.041, "share_of_its_oxygens_on_Si": 0.45, "share_of_its_oxygens_on_Hf": 0.45}}, "Si_O_Si_bridges": 41, "oxygens_on_one_Si": 14, "O_O_bonds": 0}, "structure_from_the_learned_potentials": {"cell_angstrom": [10.5, 10.5, 30.0], "elements": "O Si O Si O O O O O O Si O Si O O O O Si O Si O O O Si O O Si O O O O Si Si Si O O Si O Si O O O O O O O Si Si Si O Si O Si Si O Si O O O O Si O Si Si O O O O O O Si O O Hf O O O O O O O Hf O O Hf O O Hf Hf Hf Hf O O O O O Hf O O O O O Hf O Hf Hf Hf O Hf O Hf Hf O O O Hf O Hf Hf O O O O Hf O O O O O O Hf O O Hf O O Hf O O Hf Hf O O O O O O Zr O O O O O Zr Nb Nb O O O O O Nb O O Nb O Nb O Nb O O", "tags": "100011000101101101011011100110011111000111001110001001111000010000000100112112122211122211122211212112212121122112112112212212222112221121122211111111111111111111111111111", "positions_angstrom": [[3.551, 2.749, 11.87], [8.499, 0.38, 6.616], [6.005, 5.307, 8.208], [9.253, 5.872, 7.151], [4.292, 1.023, 13.729], [6.97, 3.527, 10.056], [2.183, 1.842, 8.397], [8.112, 10.235, 8.059], [0.698, 2.908, 6.476], [6.364, 8.955, 9.548], [9.8, 2.844, 7.324], [8.686, 5.55, 10.649], [0.966, 2.25, 9.492], [5.594, 0.103, 7.59], [0.942, 3.852, 9.819], [7.333, 1.368, 18.877], [1.512, 9.627, 8.065], [7.13, 8.399, 10.84], [10.091, 1.973, 8.66], [9.432, 6.817, 9.957], [4.444, 4.181, 9.948], [7.318, 10.379, 5.604], [6.854, 0.987, 9.888], [3.807, 4.297, 11.41], [7.185, 9.391, 12.093], [7.854, 5.862, 6.319], [1.434, 7.113, 6.302], [9.94, 0.024, 12.687], [2.826, 8.662, 10.053], [1.994, 0.681, 6.036], [9.397, 4.352, 7.69], [0.323, 8.966, 15.954], [10.172, 1.54, 12.148], [1.024, 5.103, 10.845], [4.575, 5.127, 12.55], [4.233, 0.174, 11.216], [5.011, 2.874, 6.401], [5.503, 6.865, 6.101], [4.252, 7.87, 6.109], [8.805, 8.196, 10.603], [9.547, 2.355, 16.087], [0.802, 1.513, 10.941], [9.069, 6.907, 8.414], [4.816, 9.271, 5.393], [0.488, 6.538, 10.253], [4.318, 8.008, 12.106], [7.239, 2.164, 10.906], [2.5, 8.381, 8.457], [2.096, 2.129, 6.792], [8.59, 2.023, 6.594], [3.457, 9.23, 11.467], [5.71, 4.23, 5.82], [5.738, 3.947, 9.085], [7.81, 5.932, 11.953], [8.77, 2.122, 11.474], [4.541, 1.474, 12.183], [0.331, 4.919, 12.288], [1.685, 7.072, 7.921], [0.053, 6.23, 6.183], [9.991, 10.393, 6.31], [1.025, 9.971, 6.535], [6.071, 2.033, 12.049], [6.66, 10.376, 8.772], [6.28, 5.552, 6.607], [3.852, 8.416, 7.576], [5.303, 1.534, 5.519], [3.381, 3.003, 6.367], [5.571, 2.79, 7.946], [1.128, 8.597, 5.707], [2.578, 5.29, 11.126], [5.718, 0.02, 5.967], [2.946, 6.941, 5.616], [1.436, 10.449, 20.871], [0.596, 4.024, 19.606], [6.37, 9.216, 22.787], [7.823, 9.625, 14.674], [6.861, 1.296, 16.306], [6.367, 3.97, 22.789], [9.41, 4.597, 14.591], [8.12, 3.644, 24.599], [8.12, 8.895, 24.6], [4.618, 5.084, 23.082], [8.183, 5.225, 20.956], [2.234, 0.547, 18.498], [2.681, 2.493, 17.701], [9.868, 9.218, 22.784], [1.126, 1.201, 24.547], [8.118, 10.332, 23.074], [1.296, 6.04, 17.337], [3.035, 1.091, 20.421], [6.33, 5.928, 20.38], [9.872, 1.243, 22.593], [4.62, 1.201, 24.546], [2.866, 3.971, 22.789], [6.133, 5.056, 18.606], [1.048, 3.765, 17.591], [4.62, 10.331, 23.075], [4.648, 10.401, 20.919], [1.117, 3.641, 24.607], [5.432, 7.091, 17.226], [2.434, 5.612, 18.89], [6.369, 6.494, 22.597], [2.868, 7.747, 24.179], [0.788, 7.832, 20.348], [2.868, 2.494, 24.174], [5.634, 0.813, 17.786], [9.869, 2.497, 24.175], [1.082, 5.062, 15.463], [0.183, 6.065, 13.875], [1.114, 8.894, 24.601], [1.119, 5.082, 23.082], [9.585, 6.721, 20.487], [8.814, 6.824, 12.963], [2.871, 1.248, 22.587], [2.746, 7.06, 16.553], [2.99, 6.703, 20.439], [4.615, 3.642, 24.603], [6.225, 9.141, 20.392], [7.695, 3.756, 14.376], [9.872, 3.966, 22.788], [8.112, 1.204, 24.544], [2.21, 2.845, 19.787], [1.125, 6.454, 24.551], [1.118, 10.334, 23.074], [7.715, 7.625, 20.147], [2.873, 6.497, 22.595], [2.867, 9.222, 22.792], [9.868, 6.493, 22.597], [8.121, 6.453, 24.552], [9.86, 10.404, 18.909], [1.15, 9.401, 19.134], [6.367, 1.244, 22.588], [4.62, 8.891, 24.6], [6.37, 7.745, 24.179], [4.367, 1.874, 18.818], [7.948, 10.261, 20.973], [9.869, 7.75, 24.176], [5.01, 7.576, 20.408], [9.698, 2.696, 20.018], [6.367, 2.496, 24.172], [8.121, 5.083, 23.079], [4.619, 6.451, 24.556], [0.463, 8.116, 17.352], [4.253, 10.48, 16.448], [1.759, 9.649, 15.587], [4.2, 8.522, 14.742], [6.661, 6.926, 11.361], [4.037, 8.411, 17.191], [2.961, 8.351, 18.972], [0.256, 2.371, 13.481], [2.547, 9.659, 12.816], [6.704, 4.282, 15.961], [10.314, 8.024, 14.694], [8.825, 8.968, 13.133], [8.825, 1.051, 19.859], [8.36, 0.749, 15.45], [8.06, 1.853, 13.983], [4.47, 5.256, 20.957], [10.157, 5.747, 18.792], [1.972, 2.105, 15.774], [3.951, 3.945, 17.03], [3.983, 6.68, 13.535], [7.221, 4.695, 12.749], [4.779, 5.925, 15.011], [5.345, 5.19, 16.877], [5.756, 9.496, 18.486], [3.296, 10.096, 14.559], [9.837, 10.213, 16.177], [0.492, 3.113, 15.265], [1.037, 5.327, 21.032], [2.16, 6.636, 13.604]]}, "structure_after_r2SCAN": {"cell_angstrom": [10.5, 10.5, 30.0], "elements": "O Si O Si O O O O O O Si O Si O O O O Si O Si O O O Si O O Si O O O O Si Si Si O O Si O Si O O O O O O O Si Si Si O Si O Si Si O Si O O O O Si O Si Si O O O O O O Si O O Hf O O O O O O O Hf O O Hf O O Hf Hf Hf Hf O O O O O Hf O O O O O Hf O Hf Hf Hf O Hf O Hf Hf O O O Hf O Hf Hf O O O O Hf O O O O O O Hf O O Hf O O Hf O O Hf Hf O O O O O O Zr O O O O O Zr Nb Nb O O O O O Nb O O Nb O Nb O Nb O O", "tags": "100011000101101101011011100110011111000111001110001001111000010000000100112112122211122211122211212112212121122112112112212212222112221121122211111111111111111111111111111", "positions_angstrom": [[3.446, 2.763, 11.902], [8.499, 0.38, 6.616], [6.005, 5.307, 8.208], [9.253, 5.872, 7.151], [4.176, 0.964, 13.702], [6.977, 3.491, 10.017], [2.183, 1.842, 8.397], [8.112, 10.235, 8.059], [0.698, 2.908, 6.476], [6.366, 8.906, 9.479], [9.8, 2.844, 7.324], [8.666, 5.434, 10.562], [0.967, 2.233, 9.484], [5.594, 0.103, 7.59], [0.985, 3.839, 9.763], [6.915, 1.138, 19.105], [1.512, 9.627, 8.065], [7.018, 8.252, 10.787], [10.091, 1.973, 8.66], [9.396, 6.746, 9.96], [4.473, 4.162, 10.002], [7.318, 10.379, 5.604], [6.762, 0.947, 9.908], [3.788, 4.297, 11.443], [7.037, 9.208, 12.061], [7.854, 5.862, 6.319], [1.434, 7.113, 6.302], [9.832, -0.094, 12.556], [2.786, 8.639, 10.065], [1.994, 0.681, 6.036], [9.397, 4.352, 7.69], [0.153, 8.788, 15.778], [10.067, 1.427, 12.06], [1.027, 5.067, 10.808], [4.537, 5.14, 12.592], [4.101, 0.169, 11.213], [5.011, 2.874, 6.401], [5.503, 6.865, 6.101], [4.252, 7.87, 6.109], [8.725, 8.095, 10.628], [9.057, 2.289, 15.754], [0.749, 1.478, 10.912], [9.069, 6.907, 8.414], [4.816, 9.271, 5.393], [0.456, 6.512, 10.277], [4.239, 8.02, 12.16], [7.147, 2.139, 10.902], [2.5, 8.381, 8.457], [2.096, 2.129, 6.792], [8.59, 2.023, 6.594], [3.357, 9.224, 11.507], [5.71, 4.23, 5.82], [5.738, 3.947, 9.085], [7.747, 5.726, 11.868], [8.67, 2.037, 11.439], [4.42, 1.464, 12.173], [0.292, 4.776, 12.207], [1.685, 7.072, 7.921], [0.053, 6.23, 6.183], [9.991, 10.393, 6.31], [1.025, 9.971, 6.535], [5.932, 2.042, 11.986], [6.66, 10.376, 8.772], [6.28, 5.552, 6.607], [3.852, 8.416, 7.576], [5.303, 1.534, 5.519], [3.381, 3.003, 6.367], [5.571, 2.79, 7.946], [1.128, 8.597, 5.707], [2.57, 5.297, 11.114], [5.718, 0.02, 5.967], [2.946, 6.941, 5.616], [0.744, 10.016, 20.684], [0.209, 3.538, 19.261], [5.688, 8.646, 22.565], [7.744, 9.255, 14.58], [6.673, 0.745, 16.395], [5.685, 3.399, 22.566], [9.267, 4.568, 14.633], [7.438, 3.073, 24.377], [7.437, 8.325, 24.378], [3.935, 4.514, 22.86], [7.509, 4.662, 20.748], [1.814, -0.016, 18.356], [2.454, 1.887, 17.453], [9.186, 8.648, 22.562], [0.444, 0.631, 24.325], [7.436, 9.762, 22.852], [0.835, 5.744, 17.145], [2.465, 0.595, 20.236], [5.722, 5.404, 20.134], [9.189, 0.673, 22.371], [3.938, 0.631, 24.324], [2.184, 3.4, 22.567], [5.76, 4.418, 18.384], [0.706, 3.168, 17.25], [3.938, 9.761, 22.853], [4.009, 9.83, 20.726], [0.435, 3.071, 24.385], [4.724, 6.552, 17.539], [1.876, 5.12, 18.677], [5.687, 5.924, 22.375], [2.186, 7.177, 23.956], [-0.028, 7.413, 20.118], [2.186, 1.924, 23.952], [5.375, 0.55, 17.894], [9.187, 1.927, 23.953], [1.007, 4.733, 15.3], [0.066, 5.879, 13.786], [0.432, 8.324, 24.379], [0.436, 4.512, 22.859], [8.982, 6.095, 20.228], [8.737, 6.634, 12.862], [2.189, 0.677, 22.364], [2.308, 6.726, 16.381], [2.463, 6.19, 20.262], [3.932, 3.071, 24.38], [5.651, 8.605, 20.222], [7.659, 3.482, 14.383], [9.19, 3.396, 22.566], [7.43, 0.634, 24.322], [1.774, 2.366, 19.517], [0.443, 5.884, 24.328], [0.435, 9.764, 22.851], [7.069, 7.046, 19.895], [2.191, 5.927, 22.372], [2.185, 8.652, 22.57], [9.186, 5.923, 22.375], [7.438, 5.883, 24.33], [9.256, 10.027, 18.753], [0.514, 8.942, 18.983], [5.685, 0.674, 22.366], [3.938, 8.321, 24.378], [5.688, 7.175, 23.957], [3.948, 1.473, 18.854], [7.369, 9.661, 20.781], [9.187, 7.179, 23.954], [4.38, 7.076, 20.3], [9.4, 2.212, 19.886], [5.685, 1.926, 23.95], [7.438, 4.513, 22.857], [3.937, 5.881, 24.334], [0.014, 7.812, 17.101], [3.851, 10.838, 16.456], [1.653, 9.332, 15.625], [4.029, 8.596, 14.923], [6.598, 6.733, 11.244], [3.534, 8.031, 17.141], [2.31, 7.827, 18.865], [0.007, 2.286, 13.394], [2.444, 9.629, 12.859], [6.363, 3.958, 15.731], [10.245, 7.881, 14.468], [8.77, 8.785, 12.971], [8.444, 0.615, 19.962], [8.096, 0.434, 15.316], [7.619, 1.521, 13.888], [3.844, 4.708, 20.704], [9.648, 5.236, 18.471], [1.679, 1.586, 15.442], [3.622, 3.454, 16.777], [3.875, 6.676, 13.574], [7.269, 4.452, 12.696], [4.654, 5.946, 15.073], [4.951, 4.749, 16.723], [5.213, 9.152, 18.329], [3.091, 10.185, 14.633], [9.773, 10.122, 15.954], [0.28, 2.871, 15.234], [0.359, 4.82, 20.785], [2.077, 6.506, 13.572]]}, "run_times": ["melt and quench of 2 cells with the learned potential PET-MAD, 64 runs (171 atoms): 4,089 to 6,558 s each on 4 vCPUs (AMD EPYC).", "r²SCAN relaxation, 128 runs (171 atoms): 105 to 1,025 s each on 16 vCPUs (AMD EPYC, Intel Xeon).", "HSE06 single point, 4 runs (171 atoms): 503 to 756 s each on 16 vCPUs (AMD EPYC)."]}